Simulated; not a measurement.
{"film": "amorphous In–Ga–Zn oxide (In:Ga:Zn = 1:1:2)", "defect": "one added F", "series": "Added F atoms in amorphous In–Ga–Zn oxide (In:Ga:Zn = 1:1:2), from site to site", "method": "Plane-wave PAW DFT in our DFT code, at the one k-point (¼, ¼, ¼) and at the film's own fixed lattice. r²SCAN found the structures, with the middle of a smooth cutoff at 330 eV in the searches and then at 540 eV. HSE06, DD-PBE0 and HISS are single points at those structures, at 510 eV. DD-PBE0 has 1/ε∞ = 0.28 of exact exchange, by the film's calculated ε∞, and HISS is a double range-separated hybrid. An even number of electrons was relaxed without spin, and then tested for a lower magnetic state in r²SCAN, but not in the hybrids. \"HSE06, relaxed\" is no single point, but has each structure converged again in HSE06. At each charge DFT relaxed starting structures about the site. Where a first round of those gave a form of the wanted sort, with an even number of electrons, a learned potential proposed more. The lowest form of that sort was taken, which needn't be the lowest in the cell. Where hops were searched, it then settled, step by step, into any lower minimum that it reaches with its charge kept, either over less than 0.2 eV or, if that minimum is no hop away, by a way no higher than its lowest hop. The film wasn't annealed about it. Only the ion F⁻ was searched, between the film's atoms or in the place of an O that it pushes out. The first starts lay within about 3.5 Å of the chosen O, and were followed wherever they relaxed to. A formation energy has the Fermi level at the same method's conduction edge, counts F from ½F₂ at rest, and has Kumagai and Oba's correction for a charge's images. The edges are from a 2×2×2 mesh through Γ. Electrons that spread over more than a quarter of the atoms are the band's, and give no value. Atoms' charges and spins, lengths and harmonic wavenumbers are r²SCAN's, the last with all but the defect's own atoms held. A free energy adds the ideal gases, those atoms' modes and an O₂'s spin states, less the chosen O's three modes for each O of the film that those atoms include or replace, and no other change in the film's vibrations or edges. To see whether the glass itself had relaxed, each of r²SCAN's forms was undone and relaxed, which can miss a gain. A form one hop away wasn't, and may include one. It's the end of a hop that was recorded, and others may end lower. In, Ga and Zn count as bonded to O, F or N within 2.65, 2.35 and 2.5 Å, and to Cl within 0.35 more. Two anions are bonded within 2.1 Å, or 2.3 with Cl. A metal's count of O leaves out an added O₂. Its bond to O is broken or made if it passes that length by 0.15 Å on both sides. Coordinates are in Å from the middle of the defect's anions, or from the O that has most of a lone hole, as are a form's distances to the chosen site and to other forms. The film's change leaves out any atom that is added or taken out, with its bonds.", "film's_making": "The film is modelled by 8 cubic, periodic and stoichiometric cells of 162 atoms, with no surface and no hydrogen of their own. A learned potential cooled each from a melt, at 30 K/ps from 1,900 to 700 K, at no pressure. Most compositions were cooled more slowly, but those like this one then tend to crystallise. r²SCAN relaxed the cells to zero pressure, though a cube keeps a shear stress of about 1 GPa, and aged them: it put a vacancy (neutral, and +2) or a proton at each O, or a hydride beside each metal atom, relaxed, undid that and relaxed again, and kept any form that was over 0.04 eV lower with no O–O or metal–metal bond. A wider search can still find lower ones. A sputtered or ALD film isn't made so, and its structure may differ.", "known_errors": "At 30 sites of ten such defects in three compositions, r²SCAN's search was repeated with up to twice the starts and other random shakes. Of their 55 forms, 51 kept their energy within 0.05 eV. The other four differed by 0.3 to 0.5 eV (20 to 35% of r²SCAN's mean gap), two each way, so a search can miss a lower form. In cells four times as large, relaxed again in r²SCAN at the lower cutoff and with no new search, 55 formation energies moved by 0.13 eV, and 39 levels by 0.12 (root mean squares; both about 9% of that gap). Those of charged added O, of two holes and of two trapped electrons moved by up to 0.5. At the same structures, 16 r²SCAN levels differed in VASP by 0.04 eV, and 47 formation energies by 0.08 (root mean squares; 3 and 6% of that gap).", "lab_check": "No energy or level of this defect in an amorphous film was compared with a measurement, so those and their trends with composition are unchecked. In crystals, the enthalpies of making ZnF₂ and GaF₃ from their metals' oxides and F₂, with O₂ given off, were compared with measured ones, at 298 K and with r²SCAN's harmonic modes. HSE06's were 2.5% off (0.05 eV for each F; a root mean square), within our bar of 0.2 eV, r²SCAN's and DD-PBE0's 3%, and HISS's 6%. HSE06's gap of amorphous InGaZnO₄ is 21% under measured ones, and DD-PBE0's and HISS's are 8 to 9% over.", "cell": {"atoms": "In18 Ga18 Zn36 O90", "side_Å": 12.73, "film's_density_g/cm³": 5.67}, "site": "cell 8, site 79, an O that was chosen at random, apart from its cell's others", "cell's_gap_eV": {"r²SCAN": 1.32, "HSE06": 2.43, "DD-PBE0": 3.41, "HISS": 3.34, "HSE06, relaxed": 2.46}, "calculated_static_permittivity_in_the_correction": 11.5, "charges": [{"charge": "−1", "starting_structures": "45", "it_is": "a fluoride ion", "its_anions": [{"atom": "F", "its_metals_(and_how_many_O_each_has)": "Ga at 1.91 Å (4 O), In at 2.22 Å (4 O)", "Bader_charge_e": -0.78}], "from_the_chosen_site_Å": 1.75, "film's_change": {"furthest_move": "O by 1.58 Å", "move_over_0.5_Å": "6 O and 2 Ga", "bonds_broken": "1 Ga–O and 3 Zn–O", "bonds_made": "2 In–O, 2 Ga–O and 2 Zn–O"}, "atoms_within_3.5_Å_xyz": "F 0.00 0.00 0.00; Ga 0.34 -1.60 -1.00; In -2.20 0.02 0.27; O -1.51 -1.87 -0.50; O 1.89 -0.57 -1.68; O -1.76 2.05 0.46; Zn 1.82 1.40 -1.76; O 1.91 2.24 -0.01; O 1.24 -2.86 0.03; O 1.71 0.35 2.59; O -1.45 0.71 2.76; Ga 2.66 1.28 1.33; Zn -1.47 1.38 -2.59; O 0.23 2.13 -2.52; Zn 0.14 -0.42 3.30", "its_own_atoms'_wavenumbers_cm⁻¹": [421, 344, 127], "formation_energy_eV": {"r²SCAN": -3.32, "HSE06": -3.23, "DD-PBE0": -3.68, "HISS": -3.79, "HSE06, relaxed": -3.27}, "of_which_the_images'_correction_in_r²SCAN_eV": 0.11, "to_add_for_a_free_energy_eV": {"against": "1 bar of F₂"}}], "notes": ["At charge −1, this is the form into which it settled while its hops were searched, 0.26 eV under the first search's lowest in r²SCAN.", "At charge −1, the film doesn't go back once the defect is undone, but in r²SCAN stays 0.06 eV over where it began."], "note_on_the_runs": "A run of rough relaxations has up to four, with the time of all and the steps of the longest.", "run_times": ["rough r²SCAN relaxations of a search, in our DFT code, 16 runs (162 to 163 atoms): 69 to 2,038 s each on 4 vCPUs (AMD EPYC, Intel Xeon).", "relaxations with a learned potential, and not DFT (163 atoms): 9 s on one shared H100.", "r²SCAN relaxation and single point, in our DFT code, 5 runs (162 to 163 atoms): 147 to 595 s each on 8 vCPUs (AMD EPYC, Intel Xeon).", "single points in HSE06, DD-PBE0, HISS, with the search for lower states, in our DFT code, 2 runs (163 atoms): 40 to 44 s each on one H100.", "HSE06 relaxation and single point, in our DFT code, 2 runs (163 atoms): 22 to 31 s each on one H100.", "r²SCAN force constants by finite differences, in our DFT code, 3 runs (162 to 163 atoms): 197 to 339 s each on 8 vCPUs (AMD EPYC, Intel Xeon).", "the molecule F₂ in each method, with its modes, in our DFT code (2 atoms): 385 s on 8 vCPUs (Intel Xeon).", "rough r²SCAN relaxations of a search, in our DFT code (162 atoms): 45 s on 8 vCPUs (AMD EPYC).", "single points in HSE06, DD-PBE0, HISS, with the search for lower states, in our DFT code (162 atoms): 41 s on one H200.", "HSE06 relaxation and single point, in our DFT code (162 atoms): 23 s on one H200.", "single points in r²SCAN, HSE06, DD-PBE0, HISS, with the search for lower states, in our DFT code (162 atoms): 154 s on one H200.", "single points in HSE06, with the search for lower states, in our DFT code (162 atoms): 38 s on one H200."]}